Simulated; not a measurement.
{"formula": "Sc3RuAl3Si2", "space_group": "P-62m", "property": "optical response and colour of a metal", "method": {"name": "r²SCAN", "program": "dft", "known_error": "In our tests on 21 metals, its reflectance near 633 nm missed the measured one by 4 percentage points in the median, but by 19 to 28 in copper, TiN and AuAl₂, and in an earlier test by 38 in VN."}, "notes": ["The spectrum is that of independent particles, without local fields or spin–orbit coupling. The free electrons' damping isn't calculated, but taken as 0.1 eV. The transitions between bands are smeared by 0.1 eV, and their lifetimes, which would smooth peaks and dips, are left out.", "A reflectance is a flat surface's at normal incidence, and the colour is that of its mirror reflection in daylight. They and ε are means over polarisations. The film is free-standing and has that mean ε, and the sunlight is AM1.5G. The sphere is far smaller than the wavelength, and a value for a range is a mean over photon energy. The dip is the lowest clear local minimum from 390 to 750 nm, and its place is only rough.", "The lowest plasmon is taken as the first energy at which ε₁ rises through zero with an ε₂ under 2, or under 5 if that zero is sharp. The strongest peak of energy loss can lie far higher. Over 8 eV ε₁ often grazes zero, so the plasmon can be many eV wide, and another zero could have counted. Its energy hasn't been tested against measurement."], "values": {"unscreened_plasma_energy_of_free_electrons_eV": 2.19, "least_unscreened_plasma_energy_over_polarisations_eV": 1.98, "polarisation_of_plasmon_and_onset": "along c", "lowest_plasmon_eV": 16.79, "interband_onset_eV": null, "reflectance_percent": {"450 nm": 55, "550 nm": 45, "633 nm": 51, "650 nm": 51}, "permittivity_at_633_nm": {"ε1": 8.4, "ε2": 22}, "dip_in_reflectance": {"wavelength_nm": 540, "reflectance_percent": 44}, "interband_ε2": {"0.5 eV": 21, "0.75 eV": 21, "1 eV": 27, "1.25 eV": 23, "1.5 eV": 20, "2 eV": 21, "3 eV": 19, "5 eV": 10}, "colour_CIELAB": {"L*": 74, "a*": 6, "b*": -7, "C*": 9}, "sunlight_absorbed_by_an_opaque_piece_percent": 49, "daylight_through_a_10_nm_film_percent": 24, "width_of_hyperbolic_range_eV": 0.0, "absorption_of_a_small_sphere_in_water_um2_per_um3": {"400 to 700 nm": 10, "700 to 1350 nm": 4.1}, "mean_interband_ε2_from_800_to_2500_nm": 23}, "structure": {"cell": {"a": 6.589, "c": 4.081}, "sites": [["Sc", "3f", 0.4233, 0, 0], ["Ru", "1a", 0, 0, 0], ["Al", "3g", 0.7629, 0, 0.5], ["Si", "2d", "1/3", "2/3", 0.5]], "relaxed_in": "r²SCAN", "starting_structure": "a calculated one from the Alexandria database"}, "ground_state": {"method": "r²SCAN", "program": "dft", "energy_above_hull_meV_per_atom": 0, "magnetic_order": "none"}, "notes_on_the_results": {"notes": ["The free electrons' plasma energy is 2.19 eV (2.0 across c and 2.6 along c). The plasmon is given for light polarised along c, where the crystal conducts best. That polarisation's ε₁ first rises through zero at 0.53 eV, but with an ε₂ of 30 that is too damped to count as a plasmon. The lowest zero that is sharp, or has little loss, is the plasmon at 16.79 eV.", "Up to 8 eV, the mean ε₂ of the transitions between bands has local peaks of 32 at 1.1 eV and 26 at 2.7 eV. For light polarised along c, the ε₂ of the transitions between bands is already over 1 at 0.3 eV, the lowest energy that is looked at, so no onset is given. A clear window, in which it stays under 1 just above the plasmon, is looked for only where the plasmon lies under 5 eV.", "Between 0.5 and 5 eV, a small sphere of it in water absorbs with its most prominent peak at 2.20 eV, where its cross-section for each volume is 9.7 μm² per μm³ and ε is 5.0 + 17i for the polarisation that absorbs most. By 5 eV that cross-section has risen further, to 51. The sphere's plasmon needs ε₁ near −3.5 and a small ε₂.", "From 3.26 eV to 3.90 eV, ε₁ is negative for one polarisation and positive for another, and that is the widest of several such stretches. But to count as hyperbolic it has to be larger in size than ε₂ in both, and no such range is 0.05 eV wide. Within that stretch it comes nearest at 3.72 eV, where ε is −4.4 + 14i across c and 3.7 + 14i along c."]}, "run_times": {"this_property": ["r²SCAN single point with independent-particle optics (9 atoms, 539 k-points, 66 empty bands): 8.1 min on 4 vCPUs (AMD EPYC)."]}}